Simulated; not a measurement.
{"formula": "Nb4FeNi", "space_group": "P4/mcc", "property": "magnetic ordering temperature, exchange couplings and magnons", "method": {"name": "r²SCAN linear response, with a classical Monte Carlo", "program": "The DFT code and UppASD 6.0.2"}, "notes": ["The spins are turned slightly, with all the electrons free to relax, and the energy is mapped on E = −Σ J e·e over pairs of unit vectors, so a positive J favours parallel spins.", "The Curie–Weiss temperature is much rougher than an ordering temperature, and can have the wrong sign where couplings compete.", "A coupling's neighbours are the number of such pairs that an atom of its first site has, on average.", "The remaining notes are on the crystal's structure and ground state.", "r²SCAN puts the magnetic metals Cr, Fe and Co too low in energy beside many of their compounds, so one that has been made can seem unstable, most of all where that element is among its competing phases.", "r²SCAN can give a metal moments that are too large, or that the real one lacks, and can choose the wrong order."], "caution": "Some of these results are doubtful; see the notes after them.", "values": {"curie_temperature_K": 337, "mean_field_temperature_K": 550, "curie_weiss_temperature_K": 550, "model_keeps_the_order": true, "magnon_bandwidth_meV": 438, "spin_wave_stiffness_meV_Å2": 1040, "exchange_stiffness_pJ_per_m": 4.2, "mean_spins_with_what_they_induce_μB": {"Fe": 0.95}, "chief_couplings": [{"pair": "Fe–Fe", "distance_Å": 2.46, "neighbours": 2, "J_meV": 39.6}, {"pair": "Fe–Fe", "distance_Å": 4.91, "neighbours": 2, "J_meV": 19.3}, {"pair": "Fe–Fe", "distance_Å": 6.2, "neighbours": 4, "J_meV": 2.1}, {"pair": "Fe–Fe", "distance_Å": 6.67, "neighbours": 8, "J_meV": -1.0}, {"pair": "Fe–Fe", "distance_Å": 7.37, "neighbours": 2, "J_meV": 2.3}, {"pair": "Fe–Fe", "distance_Å": 7.91, "neighbours": 8, "J_meV": 0.8}]}, "structure": {"cell": {"a": 6.198, "c": 4.914}, "sites": [["Nb", "8m", 0.1591, 0.3409, 0], ["Fe", "2a", 0, 0, 0.25], ["Ni", "2c", 0.5, 0.5, 0.25]], "relaxed_in": "r²SCAN", "starting_structure": "a calculated one from the Alexandria database"}, "ground_state": {"method": "r²SCAN", "program": "dft", "energy_above_hull_meV_per_atom": 34, "magnetic_order": "ferromagnetic"}, "notes_on_the_results": {"notes": ["In this calculation it is a metal. The moments on Nb (0.15 μB) and Ni (0.12 μB) count as induced, and not as spins. Induced moments are by Hirshfeld's partitioning.", "All of one atom's couplings add up to: Fe +142 meV. The model fades them out between 12 and 24 Å, and each sum is of the faded ones, though the chief couplings are given whole.", "In the model this order is stable against every small turn, so no spiral, canting or other order lies lower.", "Moments this small change their size as they turn, which the model leaves out, so the temperatures may be wrong by a factor of two or more.", "The magnons are from linear spin-wave theory without anisotropy. Their stiffness is the geometric mean of three principal values that run from 710 to 2200 meV Å². The higher magnons would be broadened by the electrons' spin flips. The model holds these small moments at a fixed size, so its magnons may be far off.", "The response is on a k-mesh of 500 points, with a smearing of 0.1 eV.", "A metal's distant couplings converge slowly. In our test on 142 metals of up to 16 atoms, by the force theorem, a k-mesh 1.5 times as fine, with the couplings faded out by 36 Å, changed the mean-field temperature by a median 1%. It changed those stiffnesses and magnon speeds that we would give as values by a median 3%, and one in ten by over 14%, and it reversed the order's stability against small turns in 9 of the metals."]}, "run_times": {"this_property": ["r²SCAN single point (12 atoms, 72 k-points, spin-polarised, light settings): 10 s on 4 vCPUs (AMD EPYC).", "r²SCAN single point with exchange couplings (12 atoms, 500 k-points, spin-polarised): 11 min on 8 vCPUs (Intel Xeon).", "UppASD, classical Heisenberg Monte Carlo temperature scan with the model's ground state and spin waves (2 spins and 606 couplings per cell, supercells of some thousands of spins): 4.7 min on 2 vCPUs (AMD EPYC).", "Together these used 98 vCPU-minutes."]}}